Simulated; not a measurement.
{"formula": "Tl2PbCl8", "space_group": "C2/m", "property": "spin–orbit splittings at the band edges", "method": {"name": "r²SCAN with spin–orbit coupling", "program": "dft", "known_error": "In our tests on 11 semiconductors with no atom heavier than tellurium, r²SCAN's split-off energies were typically 5% under the measured ones (in Carrier and Wei, arXiv:cond-mat/0403409), while its gaps are usually too narrow, and its spin splittings have had only one test against measurement (Sakano et al., arXiv:1205.3005)."}, "notes": ["The bands, and so the gap, were made self-consistent with spin–orbit coupling, with no atom moved.", "The crystal has an inversion, which with time reversal keeps every level twofold, so no band's spins are split.", "Coordinates of k are in the reciprocal axes of the conventional cell.", "The remaining notes are on the crystal's structure and ground state.", "The gap of a halide in r²SCAN+rVV10 is typically 25 to 35% too narrow, by our tests."], "caution": "The crystal's structure or ground state is in some doubt; see the notes after the results.", "structure": {"cell": {"a": 13.835, "b": 6.982, "c": 6.715, "beta": 105.5}, "sites": [["Tl", "4i", 0.2366, 0, 0.733], ["Pb", "2a", 0, 0, 0], ["Cl", "4i", 0.1774, 0, 0.3374], ["Cl", "4i", 0.4107, 0, 0.7531], ["Cl", "8j", 0.1264, 0.2513, 0.8151]], "relaxed_in": "r²SCAN+rVV10", "starting_structure": "a calculated one from the Alexandria database"}, "values": {"r²SCAN_gap_without_the_coupling_eV": 2.15, "r²SCAN_gap_with_the_coupling_eV": 2.14, "valence_top_at": "near k = (0.98, 0.27, −0.46)", "conduction_bottom_at": "near k = (0.02, 0, 0.23)", "valence_spin_splitting_meV": 0, "valence_spin_splitting_coefficient_α_eV_Å": 0, "conduction_spin_splitting_meV": 0, "conduction_spin_splitting_coefficient_α_eV_Å": 0}, "ground_state": {"method": "r²SCAN+rVV10", "program": "dft", "energy_above_hull_meV_per_atom": 71, "magnetic_order": "none"}, "notes_on_the_results": {"notes": ["Without the coupling, neither edge is a threefold level that lies clear of the other bands, so no split-off energy is given.", "The remaining notes are on the crystal's structure and ground state.", "The crystal's relaxation moved far from the starting structure.", "Another structure of this formula, one from Alexandria in space group C2/c, lies 7 meV per atom below the crystal."]}, "run_times": {"this_property": ["r²SCAN single point, 2 runs (11 atoms): 11 s (48 k-points) and 18 s (135 k-points) on 4 vCPUs (Intel Xeon).", "r²SCAN single point with band energies (11 atoms, 48 k-points, bands at 80 k-points): 16 s on 16 vCPUs (Intel Xeon).", "r²SCAN single point with band energies, 2 runs (11 atoms, 48 k-points): 16 s (bands at 39 k-points) and 20 s (bands at 43 k-points) on 4 vCPUs (Intel Xeon).", "r²SCAN+SOC single point with band energies (11 atoms, 48 k-points, with a search for the band edges over many further k-points): 10 s on 16 vCPUs (Intel Xeon).", "Together these used 11 vCPU-minutes."]}}